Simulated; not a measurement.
{"fragment": "Al", "formula": "Al", "face": "RuAl(100)", "about": "Part of a network of reactions for the thermal atomic layer deposition of RuAl on itself. The slab was cut from the crystal at rev-vdW-DF2's lattice (a = 2.993 Å), and is 8.8 Å thick, with its lowest 57% of atoms held and Al outermost. In rev-vdW-DF2 it had the lowest surface energy of 8 endings of 5 low-index faces that aren't polar, each in its smallest cell, at chemical potentials midway between those of the film's equilibria with its two neighbouring solids. In rev-vdW-DF2's tests of this slab with Cl, CO and an adatom, a finer k-mesh than the energies' moved an energy of adsorption by up to 0.02 eV (0.9%), a wider cell (where the site was the same) by 0.02 eV (0.9%), and more held layers by 0.02 eV (1.2%), where the percentages are of those energies' mean size.", "method": "Plane-wave PAW DFT. rev-vdW-DF2 made the structures and vibrations, from starts that learned potentials proposed, and r²SCAN+rVV10, optB88-vdW and RPBE are single points on those structures. optB88-vdW is close kin to rev-vdW-DF2, so their agreement shows little, and RPBE has no dispersion, so it binds large fragments too weakly. A star marks what is adsorbed. Each fragment is alone in its cell on a clean face, where a film that grows is crowded and rough. Energies are electronic, with no zero-point energy unless they say so. The slab is Al48Ru36, with its lowest 48 atoms held, in a cell of 1.07 nm² by 25 Å, with a dipole correction. Its k-mesh is 2×2 shifted for structures and 3×3 for energies, which are extrapolated from a Gaussian smearing of 0.2 eV. Each energy had a search for lower electronic states. rev-vdW-DF2's also tested for a magnet, and the other methods have spin only where it found one. Free molecules and solids were relaxed in rev-vdW-DF2 too, in cells and meshes of their own, and each method has one cutoff for them and the slab. Atoms count as bonded within 1.22 times the sum of their covalent radii plus 0.1 Å, and hollows of different stacking aren't told apart. Wavenumbers are with the slab held still, so by the reduced mass the stretch of a bond to one of its atoms is too low, by up to about half where that atom is much the lighter.", "search": "The learned potential PET-MAD relaxed 32 starts, which were made by docking it at random sites. Another learned potential relaxed 48 more starts. DFT relaxed 3 of the proposed structures.", "known_errors": ["Against 9 binding energies of H, O and small molecules on Ru, Rh and Ir, derived from measurements, the mean absolute error was 0.33 eV (29% of the mean size) in rev-vdW-DF2, 0.49 (43%) in r²SCAN+rVV10, 0.33 (29%) in optB88-vdW and 0.29 (25%) in RPBE. In rev-vdW-DF2, all of them were too strong. RPBE's error is mostly that of NH₃ and two alkanes, which it binds too weakly or not at all. In rev-vdW-DF2, 7 differences between them of over 0.2 eV (0.61 on average) were 25% off, and 100% had the right sign. So rev-vdW-DF2 missed our pass mark (0.2 eV and 25%, with differences under 50% off and 85% right in sign). Trends between faces are barely tested. No measured case had a halogen, a precursor or a large ligand, or was on Mo or a compound.", "A random 75 early fragments were searched again, about three times as hard and from another seed. In rev-vdW-DF2 that found a state over 0.1 eV lower (3% of a mean formation energy) in 6 of them, by at most 0.8 eV. The larger ones among them had had about 50 to 65 starts on PET-MAD, where later ones have 112."], "formation_energy_eV": {"reaction": "Al(solid) → Al*", "rev-vdW-DF2": 0.77, "r²SCAN+rVV10": 1.05, "optB88-vdW": 0.68, "RPBE": 0.73, "range": "0.37 eV, 46% of their mean size (0.37 eV without RPBE)", "signs": "agree"}, "in_rev-vdW-DF2": {"bonded": "Al to 4 Al", "bonds_to_the_slab_Å": {"Al1–Al(s)": [2.75, 2.75, 2.75, 2.75]}, "bader_charge_e": -0.22, "work_function_eV": {"clean": 3.36, "with_it": 3.91}, "largest_move_of_a_slab_atom_Å": 0.14, "wavenumbers_cm-1": "151 152 196", "structure_Å": "Al1 0.00 0.00 1.90; Al(s) 2.02 0.40 0.09; Al(s) -2.02 -0.40 0.09; Al(s) 0.41 -2.02 0.09; Al(s) -0.41 2.02 0.09"}, "run_times": ["a search for a fragment's poses with the learned potential PET-MAD (85 atoms): 56 s on 16 vCPUs (AMD EPYC).", "relaxations with a learned potential, and not DFT (85 atoms): 5 s on one shared H100.", "rev-vdW-DF2 relaxation of a slab, 4 runs (84 to 85 atoms): 28 to 97 s each on 16 vCPUs (AMD EPYC).", "rev-vdW-DF2 single point on a slab, with a search for lower electronic states, 3 runs (84 to 85 atoms): 19 to 219 s each on 16 vCPUs (AMD EPYC).", "r²SCAN+rVV10 single point on a slab, with a search for lower electronic states, 2 runs (84 to 85 atoms): 89 to 153 s each on 16 vCPUs (AMD EPYC).", "optB88-vdW single point on a slab, with a search for lower electronic states, 2 runs (84 to 85 atoms): 42 s each on 16 vCPUs (AMD EPYC).", "RPBE single point on a slab, with a search for lower electronic states, 2 runs (84 to 85 atoms): 21 to 37 s each on 16 vCPUs (AMD EPYC).", "rev-vdW-DF2 force constants of an adsorbate by finite differences in the DFT code (85 atoms): 82 s on 16 vCPUs (AMD EPYC)."]}